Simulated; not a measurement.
{"subject": "A step of wet etching: the Si–C bond of Si(OH)₃–CH₂SiH₃, attacked in water by H₂O₂, as an oxidant, with 3 further water molecules", "context": "The cluster is a free molecule that stands for one site of SiC or SiCO, with no lattice to hold it. The etchant is met in peroxide baths. Clusters and etchants are crossed systematically, so this needn't be a workable etch, and one step's rate isn't a film's etch rate.", "cluster_smiles": "O[Si:1](O)(O)[CH2:2][SiH3]", "etchant_smiles": "[OH:3][OH:4]", "numbered_atoms": "1 is the centre, 2 leaves it, and 3 or an atom like it attacks, and parts from 4. Protons on N, O, S and halogens are free to move, so the names are of the starting forms.", "total_charge": 0, "method": {"search": "A learned potential (OrbMol-v2), with a correction for the solvent that we fitted to DFT, searched at random for the complexes, intermediates and saddles, with protons passing directly or by way of the other molecules. It kept only paths on which the named etchant breaks the named bond, though a water may bind the centre too, and which leave the cluster's other bonds whole. So an attack by another of the molecules, on another bond or on a capping group may be faster. Most of that search ran on a quicker network that we taught to copy the potential, which then refined the lowest. All structures are closed shells, so no path by way of radicals, or of the solid's own electrons and holes, was searched.", "structures_and_vibrations": "B3LYP-D4 in PySCF, in a C-PCM continuum of water with SMD's radii (but at least 2 Å for metals), then converged the lowest candidates, followed each saddle downhill to both its ends by relaxations in short steps, and gave the vibrations, by differences of its forces. Its basis is def2-SVP on H to F, and def2-TZVP on heavier atoms without the main groups' f functions, with diffuse functions on N, chalcogens and halogens. Every structure, vibration and energy here is from DFT or beyond. ", "energies": "Final energies are single points by PySCF, in the def2-TZVPD basis with density fitting, in SMD's continuum of water at 25 °C, with SMD18's radii for Br and I and at least 2 Å for each metal. Elements past Kr have def2's scalar-relativistic core potentials, and there is no other relativity, no spin–orbit coupling and no counterpoise correction. The second continuum is C-PCM, with 1.2 times the van der Waals radii (1.32 Å for H, and at least 2.4 Å for metals) and no surface tensions. The values in a vacuum are on the same structures. There most ions with two or more negative charges don't bind their last electrons, which only the basis holds in. CCSD(T) is a composite estimate of its basis limit in a vacuum, with ωB97M-V's solvation energy added: Hartree–Fock in quadruple zeta, MP2's correlation extrapolated from triple and quadruple zeta (both by PySCF), and Psi4's DLPNO-CCSD(T) less its local MP2 in triple zeta, with its normal cut-offs, but for a tight one on pairs and looser ones on triples. The bases are jun-cc-pV(n+d)Z for H, B to F and Al to Cl, cc-pwCVnZ for the d block, and aug-cc-pwCVnZ less its highest diffuse shell for the heavier p block, with core potentials from Cu on. The d block's outer cores and the heavier p block's d shells are correlated, and other cores are frozen. On 14 small reactions of ours, the local approximation was 0.014 eV (0.6% of their mean size) from canonical CCSD(T) on average, and at most 0.04 eV (3%), and bound every complex a little too weakly.", "charges_and_bond_orders": "Charges, Wiberg's bond orders (both in intrinsic atomic orbitals) and frontier levels are ωB97M-V's in SMD. Atoms are numbered by their lines in that point's own structure, and angles are in degrees.", "free_energies": "A free energy adds to each method's energy the zero-point and thermal terms of a rigid rotor and harmonic oscillator, with Grimme's free-rotor entropy for soft modes, at 1 mol/L. Each state is the lowest arrangement that was found for it, with no symmetry number or entropy of conformers, so values are for one bond. Changes of conformer and of hydrogen bonds, the moves of protons away from an intermediate's centre or within the reactants' and products' complexes, and a metal's uptake of water are all taken to be fast.", "barriers_and_rates": "The barrier is the largest rise in free energy along the path, from the separate reactants, their complex, or any intermediate that is reached before that rise's top. B3LYP-D4, with estimated thermal terms, judges which minima off the path are so reached. But where such a minimum seemed deep enough to raise the barrier, and its way in lay within about 30 kJ/mol of that top, ωB97M-V at 25 °C settles it for all methods. Every method's barrier is along the path that is lowest by ωB97M-V, which needn't be its own lowest. Rates are Eyring's, with no tunnelling or recrossing. The continuum is that of pure water at 25 °C at every temperature, which is a rough stand-in for a hot or concentrated bath, and its own entropy is counted in the energy. Bringing molecules together costs a gas's entropy here, so a barrier from the separate reactants probably grows too fast with temperature, by roughly 15 kJ/mol in 100 K, and these rates give no reliable activation energy."}, "known_errors": "These calculations missed their check against measurements, in every method. On 31 measured rates of molecules in water, ωB97M-V's barriers are 13 kJ/mol (17%) off on average, which is over a hundredfold in rate. It orders 49 of 53 clearly different pairs of molecules' rates rightly, but its differences are about as far off as the measured ones are large. Against 19 etch rates of Si, Ge and their compounds, each taken as one site's barrier, it's 27 kJ/mol (30%) off, and orders only 16 of 21 clear pairs rightly, so it doesn't predict selectivities. Its 22 activation energies are 30 kJ/mol (51%) too low on average. No molecule tested an oxidation, fluoride's attack on Si, or any bond of Si or Ge but Si–O, and nothing tested HfO₂, ZrO₂, a low-k film or any III–V compound but AlN. In our oxidations by peroxides, ωB97M-V is on average 14 kJ/mol (about 12% of the barrier) above CCSD(T) at 100 highest saddles whose O–O is over 1.7 Å, by up to 49, but on average level with it at 292 shorter ones. So a barrier with a long O–O is probably too high, and its choice between two mechanisms with unlike O–O lengths is unreliable. The products' complex is the lowest oxidised form that was found, which may lie further steps beyond the last saddle. In our own tests, three new searches in place of the one, with an earlier and less thorough way of following them up, moved 102 barriers by 4 kJ/mol (6%) on average, 13 of them by over 10, and by at most 26. Converging and vibrating the structures again in a triple-zeta basis on every atom moved 21 smaller cases' barriers by 1.2 kJ/mol (1.4%) on average, and by at most 4. The forces leave out the grid's response. Adding it, on a finer grid, moved 34 structures' free energies by 0.3 kJ/mol on average (0.4% of a typical barrier), and by at most 3.", "separate_reactants": {"about": "The zero of every level is the cluster alone at 1 mol/L, and the etchant together with its waters at 1 mol/L, each in the continuum.", "cluster": {"centre": "Si2", "centre's_charge": 1.86, "centre's_neighbours": [{"atoms": "Si2–C5", "group": "CH₂(Si), which leaves", "length_ang": 1.842, "bond_order": 0.78, "charge": -1.14}, {"atoms": "Si2–O1", "group": "OH", "length_ang": 1.65, "bond_order": 0.75, "charge": -0.92, "hydrogen_bonds_accepted": 0, "angle_from_the_leaving_atom": 107}, {"atoms": "Si2–O3", "group": "OH", "length_ang": 1.645, "bond_order": 0.75, "charge": -0.92, "hydrogen_bonds_accepted": 0, "angle_from_the_leaving_atom": 108}, {"atoms": "Si2–O4", "group": "OH", "length_ang": 1.652, "bond_order": 0.75, "charge": -0.91, "hydrogen_bonds_accepted": 0, "angle_from_the_leaving_atom": 115}], "highest_filled_eV": -10.857, "lowest_empty_eV": 0.716}, "etchant_with_its_waters": {"molecules": "H₂O₂ + 3 H₂O", "highest_filled_eV": -10.452}}, "mechanism": "oxidation in several steps", "lowest_path_found": [{"point": "the reactants' complex", "molecules": "Si₂CH₈O₃ + H₂O₂ + 3 H₂O", "free_energy_at_25_C_kJ_per_mol": {"ωB97M-V": 17.3, "PBE0-D3(BJ)": 12.1, "r²SCAN-D4": 11.0, "LC-ωPBE-D3(BJ)": 19.8, "ωB97M-V in C-PCM": 15.3}, "energy_without_thermal_terms_by_ωB97M-V_kJ_per_mol": -43.2, "centre": "Si2", "centre's_charge": 1.83, "centre's_neighbours": [{"atoms": "Si2–C5", "group": "CH₂(Si), which leaves", "length_ang": 1.845, "bond_order": 0.79, "charge": -1.13}, {"atoms": "Si2–O1", "group": "OH", "length_ang": 1.67, "bond_order": 0.69, "charge": -0.89, "hydrogen_bonds_accepted": 1, "angle_from_the_leaving_atom": 112}, {"atoms": "Si2–O3", "group": "OH", "length_ang": 1.639, "bond_order": 0.78, "charge": -0.93, "hydrogen_bonds_accepted": 0, "angle_from_the_leaving_atom": 109}, {"atoms": "Si2–O4", "group": "OH", "length_ang": 1.635, "bond_order": 0.78, "charge": -0.93, "hydrogen_bonds_accepted": 0, "angle_from_the_leaving_atom": 109}], "imaginary_modes_counted_as_real_per_cm": ["9i"]}, {"point": "saddle 1", "what": "Between the two ends of its descents, Si2–O8 forms, H21 moves from O8 to O11 and H26 moves from O11 to O9.", "unstable_mode_per_cm": "550i", "that_mode_mostly_changes": ["O9–H26", "O11–H26"], "free_energy_at_25_C_kJ_per_mol": {"ωB97M-V": 94.7, "PBE0-D3(BJ)": 90.2, "r²SCAN-D4": 76.6, "LC-ωPBE-D3(BJ)": 94.2, "ωB97M-V in C-PCM": 103.3}, "energy_without_thermal_terms_by_ωB97M-V_kJ_per_mol": 37.6, "note": "By ωB97M-V, with the thermal terms, it lies under a neighbouring minimum, and so is no barrier from that side.", "centre": "Si2", "centre's_charge": 1.78, "centre's_neighbours": [{"atoms": "Si2–C5", "group": "CH₂(Si), which leaves", "length_ang": 1.881, "bond_order": 0.72, "charge": -1.12}, {"atoms": "Si2–O1", "group": "OH", "length_ang": 1.708, "bond_order": 0.64, "charge": -0.86, "hydrogen_bonds_accepted": 1, "angle_from_the_leaving_atom": 120}, {"atoms": "Si2–O3", "group": "OH", "length_ang": 1.684, "bond_order": 0.72, "charge": -0.92, "hydrogen_bonds_accepted": 0, "angle_from_the_leaving_atom": 119}, {"atoms": "Si2–O4", "group": "OH", "length_ang": 1.736, "bond_order": 0.59, "charge": -0.96, "hydrogen_bonds_accepted": 0, "angle_from_the_leaving_atom": 98}, {"atoms": "Si2–O8", "group": "O(O)", "length_ang": 1.932, "bond_order": 0.4, "charge": -0.51, "hydrogen_bonds_accepted": 1, "angle_from_the_leaving_atom": 86}], "other_changing_bonds": [{"atoms": "O8–H21", "length_ang": 1.467, "bond_order": 0.22}, {"atoms": "O9–H26", "length_ang": 1.252, "bond_order": 0.38}, {"atoms": "O11–H21", "length_ang": 1.051, "bond_order": 0.62}, {"atoms": "O11–H26", "length_ang": 1.171, "bond_order": 0.46}]}, {"point": "intermediate 1", "what": "an adduct", "molecules": "Si₂CH₉O₅⁻ + H₃O⁺ + 2 H₂O", "free_energy_at_25_C_kJ_per_mol": {"ωB97M-V": 100.6, "PBE0-D3(BJ)": 96.2, "r²SCAN-D4": 83.7, "LC-ωPBE-D3(BJ)": 103.0, "ωB97M-V in C-PCM": 102.0}, "energy_without_thermal_terms_by_ωB97M-V_kJ_per_mol": 28.1, "centre": "Si2", "centre's_charge": 1.77, "centre's_neighbours": [{"atoms": "Si2–C5", "group": "CH₂(Si), which leaves", "length_ang": 1.883, "bond_order": 0.73, "charge": -1.11}, {"atoms": "Si2–O1", "group": "OH", "length_ang": 1.75, "bond_order": 0.59, "charge": -0.96, "hydrogen_bonds_accepted": 0, "angle_from_the_leaving_atom": 97}, {"atoms": "Si2–O3", "group": "OH", "length_ang": 1.694, "bond_order": 0.68, "charge": -0.9, "hydrogen_bonds_accepted": 0, "angle_from_the_leaving_atom": 124}, {"atoms": "Si2–O4", "group": "OH", "length_ang": 1.716, "bond_order": 0.63, "charge": -0.83, "hydrogen_bonds_accepted": 1, "angle_from_the_leaving_atom": 118}, {"atoms": "Si2–O8", "group": "O(O)", "length_ang": 1.864, "bond_order": 0.46, "charge": -0.53, "hydrogen_bonds_accepted": 1, "angle_from_the_leaving_atom": 86}]}, {"point": "saddle 2", "what": "Between the two ends of its descents, C5–O8 forms, Si2–C5 breaks, O7–O8 breaks and H23 moves from O9 to O7.", "unstable_mode_per_cm": "504i", "that_mode_mostly_changes": ["O7–O8", "C5–O8"], "free_energy_at_25_C_kJ_per_mol": {"ωB97M-V": 164.3, "PBE0-D3(BJ)": 150.7, "r²SCAN-D4": 115.0, "LC-ωPBE-D3(BJ)": 184.9, "ωB97M-V in C-PCM": 166.0}, "energy_without_thermal_terms_by_ωB97M-V_kJ_per_mol": 106.9, "centre": "Si2", "centre's_charge": 1.81, "centre's_neighbours": [{"atoms": "Si2–C5", "group": "CH₂(Si), which leaves", "length_ang": 2.034, "bond_order": 0.52, "charge": -1.02}, {"atoms": "Si2–O1", "group": "OH", "length_ang": 1.715, "bond_order": 0.66, "charge": -0.94, "hydrogen_bonds_accepted": 0, "angle_from_the_leaving_atom": 167}, {"atoms": "Si2–O3", "group": "OH", "length_ang": 1.686, "bond_order": 0.69, "charge": -0.93, "hydrogen_bonds_accepted": 0, "angle_from_the_leaving_atom": 90}, {"atoms": "Si2–O4", "group": "OH", "length_ang": 1.697, "bond_order": 0.65, "charge": -0.89, "hydrogen_bonds_accepted": 1, "angle_from_the_leaving_atom": 92}, {"atoms": "Si2–O8", "group": "O(O)", "length_ang": 1.727, "bond_order": 0.58, "charge": -0.5, "hydrogen_bonds_accepted": 0, "angle_from_the_leaving_atom": 73}], "other_changing_bonds": [{"atoms": "C5–O8", "length_ang": 2.245, "bond_order": 0.2}, {"atoms": "O7–O8", "length_ang": 1.648, "bond_order": 0.74}, {"atoms": "O7–H23", "length_ang": 1.045, "bond_order": 0.61}, {"atoms": "O9–H23", "length_ang": 1.484, "bond_order": 0.22}]}, {"point": "the products' complex", "molecules": "Si₂CH₈O₄ + 4 H₂O", "free_energy_at_25_C_kJ_per_mol": {"ωB97M-V": -295.5, "PBE0-D3(BJ)": -295.0, "r²SCAN-D4": -299.4, "LC-ωPBE-D3(BJ)": -292.7, "ωB97M-V in C-PCM": -301.4}, "energy_without_thermal_terms_by_ωB97M-V_kJ_per_mol": -356.9, "centre": "Si2", "centre's_charge": 1.93, "centre's_neighbours": [{"atoms": "Si2–C5", "group": "CH₂(O)(Si), which leaves", "length_ang": 2.747, "bond_order": 0, "charge": -0.43}, {"atoms": "Si2–O1", "group": "OH", "length_ang": 1.625, "bond_order": 0.78, "charge": -0.94, "hydrogen_bonds_accepted": 0}, {"atoms": "Si2–O3", "group": "OH", "length_ang": 1.622, "bond_order": 0.79, "charge": -0.94, "hydrogen_bonds_accepted": 0}, {"atoms": "Si2–O4", "group": "OH", "length_ang": 1.638, "bond_order": 0.75, "charge": -0.91, "hydrogen_bonds_accepted": 0}, {"atoms": "Si2–O7", "group": "O(C)", "length_ang": 1.653, "bond_order": 0.67, "charge": -0.74, "hydrogen_bonds_accepted": 1}]}], "barrier": {"at_25_C_kJ_per_mol": {"ωB97M-V": 164.3, "PBE0-D3(BJ)": 150.7, "r²SCAN-D4": 115.0, "LC-ωPBE-D3(BJ)": 184.9, "ωB97M-V in C-PCM": 166.0}, "range_over_the_methods_kJ_per_mol": 69.9, "that_range_as_percent_of_ωB97M-V's_barrier": 43, "by_ωB97M-V_it_runs": "from the separate reactants to saddle 2", "its_parts_by_ωB97M-V_kJ_per_mol": {"energy_in_a_vacuum": 68.0, "the_continuum": 38.9, "zero_point_energy": 2.4, "thermal_enthalpy": -2.2, "minus_T_times_entropy": 57.2}, "the_same_rise_by_the_structures'_B3LYP-D4_kJ_per_mol": 154.7}, "rates": [{"celsius": 25, "barrier_by_ωB97M-V_kJ_per_mol": 164.3, "log10_of_the_rate_per_second_with_1_mol_per_L_of_etchant": {"ωB97M-V": -16.0, "PBE0-D3(BJ)": -13.6, "r²SCAN-D4": -7.4, "LC-ωPBE-D3(BJ)": -19.6, "ωB97M-V in C-PCM": -16.3}, "log10_of_the_dilute_rate_constant_from_the_separate_reactants_by_ωB97M-V_L_per_mol_s": -16.0}, {"celsius": 80, "barrier_by_ωB97M-V_kJ_per_mol": 175.5, "log10_of_the_rate_per_second_with_1_mol_per_L_of_etchant": {"ωB97M-V": -13.1, "PBE0-D3(BJ)": -11.1, "r²SCAN-D4": -5.8, "LC-ωPBE-D3(BJ)": -16.1, "ωB97M-V in C-PCM": -13.3}}], "net_reaction": {"about": "That bond's reaction with the neutral reagent, between separate molecules in the continuum with no explicit water, each at 1 mol/L but for water, which is pure. The path's own products may differ from these, as by taking up water. Against eight measured equilibria, ωB97M-V's net reactions are 28 kJ/mol (109%) too favourable for the four in which HF replaces a borate's OH, and 6 (47%) off on average for the rest.", "smiles": "OO + O[Si](O)(O)C[SiH3] >> O + O[Si](O)(O)OC[SiH3]", "free_energy_at_25_C_kJ_per_mol": {"ωB97M-V": -306.9, "PBE0-D3(BJ)": -299.4, "r²SCAN-D4": -303.5, "LC-ωPBE-D3(BJ)": -303.7, "CCSD(T)": -315.1, "ωB97M-V in C-PCM": -308.7}, "energy_without_thermal_terms_by_ωB97M-V_kJ_per_mol": -322.5}, "other_saddles_or_held_points": {"about": "These are the structures' own B3LYP-D4 energies, with no thermal terms, above the reactants' complex. None is on the paths above.", "list": [{"between": ["the reactants' complex", "an adduct"], "is_a_saddle": true, "energy_kJ_per_mol": 98.4, "changing_bonds_ang": ["O–H 1.53", "Si–O 1.93", "O–H 1.53", "O–H 1.03", "O–H 1.17", "O–H 1.03", "O–H 1.25"]}, {"between": ["the reactants' complex", "an adduct"], "is_a_saddle": true, "energy_kJ_per_mol": 106.6, "changing_bonds_ang": ["Si–O 1.88", "O–H 1.35", "O–H 1.17", "O–H 1.10", "O–H 1.25"]}, {"between": ["the products' complex", "an adduct"], "is_a_saddle": true, "energy_kJ_per_mol": 152.1, "changing_bonds_ang": ["O–H 1.56", "Si–C 2.06", "C–O 2.22", "O–O 1.70", "O–H 1.02"]}, {"between": ["the reactants' complex", "the products' complex"], "is_a_saddle": true, "energy_kJ_per_mol": 159.9, "changing_bonds_ang": ["Si–C 2.13", "C–O 2.19", "O–O 1.80"]}]}, "starts_in_the_search": 7769, "series": ["Si–CH₂SiH₃, with OH or F on the centre, in which what changes is the number of F groups on the centre", "Si(OH)₃ bound to a bridging C, in which what changes is the group that leaves", "Si(OH)–CH₂SiH₃, with OH or CH₂SiH₃ on the centre, in which what changes is the number of CH₂SiH₃ groups on the centre", "Si(OH)₃ bound to SiH₃ through a bridge, in which what changes is the bridge", "Si(OH)₃–CH₂SiH₃ with each etchant"], "structures_ang": {"the separate cluster": ["O -1.089 -1.054 -1.231", "Si 0.405 -0.538 -0.759", "O 1.176 -1.625 0.206", "O 1.382 -0.367 -2.080", "C 0.154 1.007 0.211", "Si -0.851 0.900 1.792", "H -1.162 -1.797 -1.848", "H 1.518 -2.446 -0.178", "H 1.048 0.132 -2.840", "H -0.332 1.747 -0.449", "H 1.149 1.413 0.467", "H -0.219 -0.029 2.763", "H -0.950 2.239 2.430", "H -2.228 0.418 1.516"], "the reactants' complex": ["O -1.766 -0.083 0.912", "Si -0.805 -1.097 -0.002", "O 0.500 -1.543 0.885", "O -0.417 -0.228 -1.331", "C -1.713 -2.619 -0.517", "Si -3.190 -2.397 -1.649", "O 2.299 0.258 1.848", "O 1.828 1.315 2.703", "O 3.494 1.620 -0.180", "O 0.942 2.113 -1.084", "O -0.289 2.263 1.390", "H -2.080 -0.415 1.768", "H 1.108 -0.848 1.240", "H 0.093 0.618 -1.258", "H -2.059 -3.135 0.397", "H -1.001 -3.302 -1.014", "H -4.183 -1.463 -1.056", "H -3.870 -3.698 -1.881", "H -2.776 -1.854 -2.968", "H 4.085 1.095 -0.744", "H 1.008 1.650 2.229", "H 2.791 0.739 1.131", "H 4.018 2.393 0.087", "H 1.896 1.995 -0.865", "H 0.906 2.740 -1.821", "H 0.098 2.368 0.491", "H -0.916 1.515 1.288"], "saddle 1": ["O -0.975 0.096 -1.042", "Si 0.615 -0.019 -1.654", "O 0.978 -1.217 -2.781", "O 0.236 1.147 -2.883", "C 2.015 0.922 -0.823", "Si 1.530 2.472 0.098", "O -0.146 -2.391 -0.301", "O 0.850 -1.332 -0.257", "O -1.637 0.193 1.549", "O -3.476 -1.734 1.905", "O 0.512 -0.729 2.149", "H -1.562 0.619 -1.608", "H 1.254 -2.055 -2.383", "H 0.923 1.255 -3.555", "H 2.706 1.240 -1.625", "H 2.596 0.289 -0.132", "H 0.797 3.431 -0.770", "H 2.733 3.180 0.619", "H 0.663 2.169 1.267", "H -0.976 -1.882 -0.401", "H 0.784 -0.958 1.160", "H -1.479 0.218 0.563", "H -2.331 -0.506 1.700", "H -4.126 -1.545 2.601", "H -3.060 -2.568 2.178", "H -0.541 -0.255 1.958", "H 1.116 -0.038 2.468"], "intermediate 1": ["O 1.897 1.814 -1.277", "Si 0.599 0.932 -0.502", "O -0.545 1.881 -1.315", "O 1.028 -0.555 -1.244", "C 1.156 1.230 1.272", "Si 0.584 2.860 1.979", "O -1.971 -0.181 -0.671", "O -0.875 0.076 0.252", "O -1.881 -2.630 -1.894", "O -0.522 -2.139 1.688", "O 0.328 -2.890 -0.615", "H 2.774 1.655 -0.901", "H -0.167 2.477 -1.976", "H 1.792 -0.486 -1.836", "H 0.793 0.439 1.948", "H 2.258 1.219 1.313", "H 1.107 3.069 3.358", "H 1.046 4.009 1.154", "H -0.900 2.927 2.054", "H -1.921 0.621 -1.238", "H -0.742 -1.269 1.247", "H -2.634 -3.154 -1.580", "H -0.544 -2.953 -1.147", "H -1.370 -2.524 1.956", "H -1.998 -1.729 -1.499", "H 0.685 -1.946 -0.882", "H 0.021 -2.754 0.354"], "saddle 2": ["O -1.259 1.874 1.370", "Si -0.875 0.202 1.345", "O -0.692 0.139 3.019", "O -2.370 -0.374 0.785", "C -0.017 -1.635 1.181", "Si 1.820 -1.808 1.387", "O 0.472 1.702 -0.758", "O 0.320 0.304 0.102", "O -0.709 0.915 -2.847", "O -2.256 -1.060 -1.875", "O 3.042 1.589 -0.919", "H -1.072 2.348 0.549", "H -0.893 0.982 3.453", "H -3.068 0.298 0.818", "H -0.541 -2.093 2.038", "H -0.353 -2.139 0.265", "H 2.368 -0.813 2.348", "H 2.543 -1.632 0.098", "H 2.206 -3.153 1.909", "H 1.488 1.690 -0.878", "H 3.305 0.661 -0.794", "H -1.297 0.169 -2.537", "H 0.034 1.395 -1.656", "H -2.344 -0.858 -0.911", "H -3.162 -1.061 -2.220", "H -0.104 0.518 -3.493", "H 3.414 1.841 -1.780"], "the products' complex": ["O -0.705 -1.978 -0.938", "Si -1.490 -0.623 -0.509", "O -1.621 0.498 -1.674", "O -2.978 -1.142 -0.065", "C -0.429 -0.514 2.023", "Si -1.523 0.236 3.371", "O -0.716 0.113 0.753", "O 0.410 0.833 -3.359", "O 0.989 2.204 0.333", "O 1.958 -1.845 -0.807", "O 2.388 0.776 -1.480", "H 2.198 -0.919 -1.059", "H -0.867 0.626 -2.319", "H -3.662 -0.485 0.136", "H -0.573 -1.606 1.964", "H 0.635 -0.345 2.253", "H -2.953 0.003 3.051", "H -1.199 -0.390 4.679", "H -1.280 1.699 3.451", "H 0.323 1.500 0.523", "H 0.505 0.067 -3.946", "H 1.428 2.372 1.181", "H 1.204 0.808 -2.768", "H 0.294 -1.964 -0.916", "H 2.408 -2.409 -1.455", "H 3.276 1.129 -1.643", "H 1.980 1.355 -0.781"]}, "run_times": ["search by a learned potential (OrbMol-v2) plus a model of solvation (27 atoms): 940 s on 32 vCPUs (AMD EPYC).", "convergence of saddles, with the descents to their ends, by B3LYP-D4 in C-PCM water, in PySCF, 11 runs (27 atoms): 56 to 988 s each on 8 vCPUs (AMD EPYC, Intel Xeon).", "relaxation of the lowest candidates by B3LYP-D4 in C-PCM water, in PySCF, 3 runs (27 atoms): 415 to 456 s each on 8 vCPUs (AMD EPYC).", "vibrations by B3LYP-D4 in C-PCM water, in PySCF, 6 runs (15 to 27 atoms): 154 to 921 s each on 16 vCPUs (AMD EPYC, Intel Xeon).", "def2-TZVPD single points in PySCF, in four functionals in SMD water, and in ωB97M-V also in C-PCM and a vacuum, 12 runs (3 to 27 atoms): 18 to 1,356 s each on 4 vCPUs (AMD EPYC, Intel Xeon).", "search by a learned potential (OrbMol-v2) plus a model of solvation, 3 runs (13 to 15 atoms): 36 to 130 s each on 16 vCPUs (AMD EPYC, Intel Xeon).", "relaxation of the lowest candidates by B3LYP-D4 in C-PCM water, in PySCF, 5 runs (3 to 15 atoms): 17 to 429 s each on 4 vCPUs (AMD EPYC).", "vibrations by B3LYP-D4 in C-PCM water, in PySCF, 4 runs (3 to 14 atoms): 7 to 440 s each on 4 vCPUs (AMD EPYC, Intel Xeon).", "search by a learned potential (OrbMol-v2) plus a model of solvation, 2 runs (3 to 4 atoms): 10 to 60 s each on 4 vCPUs (AMD EPYC)."]}